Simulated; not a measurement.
{"formula": "Cd2(PO4)(OH)", "space_group": "P-1", "property": "refractive index and optical absorption", "method": {"name": "r²SCAN by independent particles, moved to HSE06's gap, without excitons, local fields, phonons or spin–orbit coupling", "program": "dft", "known_error": "In our tests on 54 crystals with direct gaps over 1.2 eV, it missed the refractive index measured below the gap by 3% on average, while Abbe numbers were about a quarter too high, and absorption near the edge was often only half the measured."}, "notes": ["The remaining notes are on the crystal's structure and ground state.", "The gap in r²SCAN is typically 20 to 30% too narrow, by our tests."], "values": {"refractive_index_at_long_wavelengths": 1.68, "electronic_permittivity": 2.83, "refractive_index_at_589_nm": 1.7, "refractive_index_at_589_nm_by_polarisation": {"at 26° from c": 1.68, "at 19° from a": 1.71, "at 27° from b": 1.72}, "birefringence_at_long_wavelengths": 0.036, "birefringence_at_589_nm": 0.039, "abbe_number": 49, "onset_of_direct_absorption_at_1_per_μm_eV": 4.82, "onset_above_band_gap_eV": 0.75, "onset_of_direct_absorption_at_10_per_μm_eV": 6.04, "direct_absorption_at_589_nm_per_μm": 0, "efficiency_of_an_ideal_solar_cell_0.5_μm_thick_by_direct_absorption_percent": 0.0}, "structure": {"cell": {"a": 6.06, "b": 6.081, "c": 6.68, "alpha": 79.38, "beta": 78.16, "gamma": 85.87}, "sites": [["Cd", "2i", 0.0309, 0.253, 0.313], ["Cd", "2i", 0.3726, 0.7505, 0.0149], ["H", "2i", 0.4247, 0.4213, 0.3328], ["P", "2i", 0.1665, 0.2399, 0.7784], ["O", "2i", 0.0083, 0.7436, 0.0197], ["O", "2i", 0.0585, 0.1122, 0.6442], ["O", "2i", 0.23, 0.4737, 0.6576], ["O", "2i", 0.3659, 0.4038, 0.2122], ["O", "2i", 0.3798, 0.1081, 0.8362]], "relaxed_in": "r²SCAN", "starting_structure": "a guess, made by putting other elements into another crystal's structure, and relaxing or resizing it with learned potentials"}, "ground_state": {"method": "r²SCAN", "program": "dft", "energy_above_hull_meV_per_atom": 9, "magnetic_order": "none"}, "notes_on_the_results": {"notes": ["Every transition is moved up by 1.17 eV, which makes the least direct gap 4.16 eV, as in HSE06. The band gap in HSE06 is 4.07 eV, and without phonons nothing is absorbed between the two.", "The transition across r²SCAN's least direct gap, at Γ, is forbidden or nearly so: its Kane energy 2|p|²/m is under 0.01 eV. The first transition at that point whose mean Kane energy is 1 eV or more lies 1.35 eV higher.", "Direct absorption that is under 1 per μm, but can still matter in a thick piece, begins at the least direct gap of 4.16 eV.", "Some polarisation reaches 1 per μm at 4.76 eV, and at 5.27 eV all of them do, a spread of 0.51 eV. The first polarisation lies at 36° from a and the last at 20° from c, 87° apart.", "Up to 11 eV, the mean ε₂, smoothed by 0.1 eV, has a peak of 1.6 at 7.7 eV.", "The onsets share the error of HSE06's gap. In our tests on crystals other than halides to which it gave 4 to 6 eV, HSE06 missed 14 measured band gaps by 0.4 eV on average, nearly always too narrow, and 28 edges of absorption by as much, either way."]}, "run_times": {"this_property": ["HSE06 single point with band energies (18 atoms, 48 k-points, bands at 4 k-points): 22 s on 16 vCPUs (Intel Xeon).", "r²SCAN single point with independent-particle optics (18 atoms, 75 k-points, 129 bands, k·p interpolation between the k-points): 29 s on 16 vCPUs (Intel Xeon).", "r²SCAN single point with independent-particle optics (18 atoms, 75 k-points, 1 k-point for the optics, 29 empty bands): 18 s on 16 vCPUs (Intel Xeon).", "Together these used 18 vCPU-minutes."]}}